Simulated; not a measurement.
{"series": "HfCp2Cl2* → HfCpCl2* + (Cp)* (Cp is cyclopentadienyl, C5H5), on the clean faces of conductors", "what_changes": "the face", "about": "These values are gathered from the members' own records, and the series may have further members that aren't given here. A pair of members is compared in the methods that have both. The methods disagree on it if two put it in opposite orders, each by more than any stated margin, and it's otherwise too close to tell if one is within that margin. Signs are counted likewise. A percentage is null where the mean size is within the margin. Agreement between methods doesn't show that they're right.", "quantities": [{"quantity": "the reaction's energy, in eV", "methods_and_checks": ["Plane-wave PAW DFT. rev-vdW-DF2 made the structures and vibrations, from starts that learned potentials proposed, and r²SCAN+rVV10, optB88-vdW and RPBE are single points on those structures. optB88-vdW is close kin to rev-vdW-DF2, so their agreement shows little, and RPBE has no dispersion, so it binds large fragments too weakly. A star marks what is adsorbed. Each fragment is alone in its cell on a clean face, where a film that grows is crowded and rough. Energies are electronic, with no zero-point energy unless they say so. Against 9 binding energies of H, O and small molecules on Ru, Rh and Ir, derived from measurements, the mean absolute error was 0.33 eV (29% of the mean size) in rev-vdW-DF2, 0.49 (43%) in r²SCAN+rVV10, 0.33 (29%) in optB88-vdW and 0.29 (25%) in RPBE. In rev-vdW-DF2, all of them were too strong. RPBE's error is mostly that of NH₃ and two alkanes, which it binds too weakly or not at all. In rev-vdW-DF2, 7 differences between them of over 0.2 eV (0.61 on average) were 25% off, and 100% had the right sign. So rev-vdW-DF2 missed our pass mark (0.2 eV and 25%, with differences under 50% off and 85% right in sign). Trends between faces are barely tested. No measured case had a halogen, a precursor or a large ligand, or was on Mo or a compound. In all 26 whole reactions that were checked against tabulated enthalpies (of metal halides, carbonyls and RuO₄), all four methods put the way from the gaseous precursor to the film too far uphill, by a mean 1.6 to 1.9 eV a molecule (47% to 57% of the mean size). Their spread doesn't show this error, and how it's shared among the steps is unknown."], "members": [{"member": "HfN(100)", "note": "HfCp2Cl2* is taken as it lands from the gas, with no full bond from its Hf to the slab. A form with one may be much lower, and may be the one in which it lands on another face.", "rev-vdW-DF2": -1.51, "r²SCAN+rVV10": -1.63, "optB88-vdW": -1.53, "RPBE": -0.56}, {"member": "HfSi(210)", "rev-vdW-DF2": -0.86, "r²SCAN+rVV10": -0.79, "optB88-vdW": -0.78, "RPBE": -0.76}], "agreement": {"margin": 0.05, "all methods but RPBE": {"on_each_member's_sign": {"agree": 2, "disagree": 0}, "on_each_pair's_order": {"agree": 1, "disagree": 0}}, "all methods": {"on_each_member's_sign": {"agree": 2, "disagree": 0}, "on_each_pair's_order": {"agree": 0, "disagree": 1}}, "r²SCAN+rVV10 against rev-vdW-DF2": {"on_each_member's_sign": {"agree": 2, "disagree": 0}, "on_each_pair's_order": {"agree": 1, "disagree": 0}, "mean_difference": -0.025, "mean_absolute_difference_as_percent_of_the_mean_size": 8.0, "mean_absolute_difference_in_changes_between_members_as_percent_of_their_mean_size": 29.2}, "optB88-vdW against rev-vdW-DF2": {"on_each_member's_sign": {"agree": 2, "disagree": 0}, "on_each_pair's_order": {"agree": 1, "disagree": 0}, "mean_difference": 0.03, "mean_absolute_difference_as_percent_of_the_mean_size": 4.2, "mean_absolute_difference_in_changes_between_members_as_percent_of_their_mean_size": 15.4}, "RPBE against rev-vdW-DF2": {"on_each_member's_sign": {"agree": 2, "disagree": 0}, "on_each_pair's_order": {"agree": 0, "disagree": 1}, "mean_difference": 0.525, "mean_absolute_difference_as_percent_of_the_mean_size": 44.3, "mean_absolute_difference_in_changes_between_members_as_percent_of_their_mean_size": 130.8}}}, {"quantity": "the barrier, as the rise from the reactants to the highest of them, the top and the products, in eV", "methods_and_checks": ["Plane-wave PAW DFT. rev-vdW-DF2 made the structures and vibrations, from starts that learned potentials proposed, and r²SCAN+rVV10, optB88-vdW and RPBE are single points on those structures. optB88-vdW is close kin to rev-vdW-DF2, so their agreement shows little, and RPBE has no dispersion, so it binds large fragments too weakly. A star marks what is adsorbed. Each fragment is alone in its cell on a clean face, where a film that grows is crowded and rough. Energies are electronic, with no zero-point energy unless they say so. Against 15 barriers of small molecules on Ru, Rh, Ir and NiAl, derived from measurements (three are those of functionals that match molecular beams, one of them RPBE), the mean absolute error was 0.41 eV (46% of the mean size) in rev-vdW-DF2, 0.50 (55%) in r²SCAN+rVV10, 0.35 (39%) in optB88-vdW and 0.16 (18%) in RPBE. On average rev-vdW-DF2 put the 7 from the gas 0.56 eV (77%) too low, the 5 splittings on the surface 0.29 eV (31%) too low and the 3 recombinations 0.28 eV (22%) too high. In rev-vdW-DF2, 29 differences between them of over 0.2 eV (0.87 on average) were 58% off, and 86% had the right sign. So rev-vdW-DF2 missed our pass mark (0.2 eV and 25%, with differences under 50% off and 85% right in sign). RPBE met it. Trends between faces are barely tested. No measured case had a halogen, a precursor or a large ligand, or was on Mo or a silicide. In all 26 whole reactions that were checked against tabulated enthalpies (of metal halides, carbonyls and RuO₄), all four methods put the way from the gaseous precursor to the film too far uphill, by a mean 1.6 to 1.9 eV a molecule (47% to 57% of the mean size). Their spread doesn't show this error, and how it's shared among the steps is unknown."], "members": [{"member": "HfN(100)", "note": "The reactants are still whole on both sides of this saddle, so it only changes how they're bound. HfCp2Cl2* is taken as it lands from the gas, with no full bond from its Hf to the slab. A form with one may be much lower, and may be the one in which it lands on another face.", "rev-vdW-DF2": 0.0, "r²SCAN+rVV10": 0.02, "optB88-vdW": 0.02, "RPBE": 1.12}, {"member": "HfSi(210)", "rev-vdW-DF2": 0.9, "r²SCAN+rVV10": 1.01, "optB88-vdW": 0.89, "RPBE": 1.03}], "agreement": {"margin": 0.05, "all methods but RPBE": {"on_each_member's_sign": {"agree": 1, "disagree": 0, "too_close_to_tell": 1}, "on_each_pair's_order": {"agree": 1, "disagree": 0}}, "all methods": {"on_each_member's_sign": {"agree": 1, "disagree": 0, "too_close_to_tell": 1}, "on_each_pair's_order": {"agree": 0, "disagree": 1}}, "r²SCAN+rVV10 against rev-vdW-DF2": {"on_each_member's_sign": {"agree": 1, "disagree": 0, "too_close_to_tell": 1}, "on_each_pair's_order": {"agree": 1, "disagree": 0}, "mean_difference": 0.065, "mean_absolute_difference_as_percent_of_the_mean_size": 14.4, "mean_absolute_difference_in_changes_between_members_as_percent_of_their_mean_size": 10.0}, "optB88-vdW against rev-vdW-DF2": {"on_each_member's_sign": {"agree": 1, "disagree": 0, "too_close_to_tell": 1}, "on_each_pair's_order": {"agree": 1, "disagree": 0}, "mean_difference": 0.005, "mean_absolute_difference_as_percent_of_the_mean_size": 3.3, "mean_absolute_difference_in_changes_between_members_as_percent_of_their_mean_size": 3.3}, "RPBE against rev-vdW-DF2": {"on_each_member's_sign": {"agree": 1, "disagree": 0, "too_close_to_tell": 1}, "on_each_pair's_order": {"agree": 0, "disagree": 1}, "mean_difference": 0.625, "mean_absolute_difference_as_percent_of_the_mean_size": 138.9, "mean_absolute_difference_in_changes_between_members_as_percent_of_their_mean_size": 110.0}}}]}